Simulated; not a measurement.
{"formula": "Nb2RuIr", "space_group": "P4/mmm", "property": "electric field gradients and quadrupole couplings", "method": {"name": "r²SCAN", "program": "dft", "known_error": "These runs use's own PAW data, which differ from the ground state's."}, "notes": ["The gradients are for atoms at rest. Vzz is the tensor's principal value of largest size. A coupling is the size of eQVzz/h, for the isotope's tabulated quadrupole moment Q (Stone, IAEA, INDC(NDS)-0833, 2021).", "Spin–orbit coupling is left out, which can move the gradients at and beside Ir. In our tests it moved some heavy elements' by next to nothing, and Bi's in Bi₂Se₃ by over half."], "caution": "Some of these results are doubtful; see the notes after them.", "structure": {"cell": {"a": 4.142, "c": 3.693}, "sites": [["Nb", "2e", 0, 0.5, 0.5], ["Ru", "1a", 0, 0, 0], ["Ir", "1c", 0.5, 0.5, 0]], "relaxed_in": "r²SCAN", "starting_structure": "a calculated one from the Alexandria database"}, "values": {"sites": {"Nb": {"Vzz_1e21_V_per_m2": 1.33, "asymmetry": 0.55, "isotope": "93Nb", "quadrupole_coupling_size_MHz": 10.3, "highest_NQR_line_MHz": 1.67}, "Ru": {"Vzz_1e21_V_per_m2": 5.09, "asymmetry": 0.0, "isotope": "101Ru", "quadrupole_coupling_size_MHz": 56.6, "highest_NQR_line_MHz": 17.0}, "Ir": {"Vzz_1e21_V_per_m2": 10.3, "asymmetry": 0.0, "Vzz_axis": "along c", "isotope": "191Ir", "quadrupole_coupling_size_MHz": 202, "highest_NQR_line_MHz": 101}}}, "ground_state": {"method": "r²SCAN", "program": "dft", "energy_above_hull_meV_per_atom": 83, "magnetic_order": "none"}, "notes_on_the_results": {"notes": ["By Löwdin's projections in the DFT code, Ir's d orbitals hold 7.90 electrons, and dxy + dx²−y² − (dxz + dyz)/2 − dz² is 0.00, with z along the axis of Vzz. These counts move charge from anions to cations, so they compare only between sites with like neighbours, and to about 0.03 electron. A positive imbalance makes Vzz more positive, but uneven p orbitals, which aren't counted, often outweigh it.", "The gradient at Ir is less sure than the known error says.", "At Nb and Ru, a coarser mesh of k-points may change the gradient by up to a quarter, or by 0.04 × 10²¹ V/m² where it is small."]}, "run_times": {"this_property": ["r²SCAN single point with electric field gradients (4 atoms, 15,162 k-points): 2.2 min on 4 vCPUs (Intel Xeon).", "r²SCAN single point with electric field gradients on a coarser k-mesh as a check (4 atoms, 5,880 k-points): 46 s on 4 vCPUs (Intel Xeon).", "r²SCAN single point (4 atoms, 3,380 k-points): 14 s on 4 vCPUs (AMD EPYC).", "Together these used 13 vCPU-minutes."]}}